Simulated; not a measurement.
{"property": "binding energies and charge levels of a defect pair", "host": "bixbyite In₂O₃", "formula": "In2O3", "space_group": "Ia-3", "defect": "W on a site of In next to Zn on a site of In", "symbol": "W_In–Zn_In", "method": "The defects' values and the gaps are calculated by DFT, and not measured. The main ones are the hybrid HSE06's, with PBE0's and r²SCAN's beside them where those were obtained. The program is the DFT code, a plane-wave PAW code, at 420 eV, with one mean-value k-point in each supercell. In every functional the cell is held at r²SCAN's lattice, and the host's sites and the distances between them are r²SCAN's. At each charge r²SCAN relaxed many starts in the small cell (sites, bonds made or broken, spins and random moves), and the best of those in the main cell. HSE06 then relaxed the best few at the charges that might be stable, with further starts where a carrier might settle on one atom. PBE0, whose gap is wider, relaxed HSE06's lowest states again. Charged cells have Kumagai and Oba's correction (Phys. Rev. B 89, 195205), by our own code, with the static permittivity. Band edges are the perfect crystal's in the same functional, a hybrid's from a coarse mesh plus r²SCAN's change to a fine one, and they aren't shifted to the measured gap. As a check of the size, r²SCAN's lowest structures were relaxed again in the large cell. There is no spin–orbit coupling, dispersion term or vibrational energy. Each run's spin is collinear and fixed. Open shells with no net spin were tried only on dangling bonds in a covalent crystal, or where some moments had turned over by themselves. Holes on separate anions were mostly tried only with parallel spins, so their net spin is undecided.", "known_error": "Against 60 measured levels of pairs, most of them in Si and none a deep one in an oxide, this method's HSE06 missed by 0.09 eV on average and by at most 0.42, so close levels or spins may be in the wrong order, and 14 of the 60 came out metastable or at or beyond a band's edge. Against 18 measured binding energies HSE06 missed by 0.21 eV on average and by at most 0.74, nearly always binding too strongly. Other functionals' values weren't checked against measurements. Levels in wide-gap oxides and nitrides are probably less sure, since they move with the share of exact exchange. The large cell moved about 95% of r²SCAN's levels and bindings by 0.09 eV or less, though it tends to move a layered host's further. Searching 61 defects again, with three times the random moves, found a lower state in HSE06 for 5 of them, by 0.2 to 0.5 eV, and at 7 of 183 stable charges.", "definitions": "The two parts are nearest neighbours of their kinds of site, and an interstitial lies beside its partner or on an atom beside it. A binding energy is the separate parts' energy less the pair's, so it's positive where they attract. At a fixed charge the parts share it in the cheapest way that their counted states allow, which may leave a hole (h⁺) or an electron (e⁻) to the crystal. At a given Fermi level each has its own stable charge, and electrons come and go at that level. A neutral defect is the lowest of its neutral state and its charged ones with their carriers given to the crystal, at the band's edge or self-trapped. Each charge has the lowest sites, shape and spin that were found for it, so a level may join states on unlike sites. Levels are thermodynamic. Stable charges, structures and unlabelled values are HSE06's. A level at or just beyond an edge is of a localised state, and may lie inside the real gap, above all where HSE06's is too narrow. Another functional's values are for the same charges, from its own valence band, and may lie outside its own gap. They're left out where no such state was obtained in it, or its lowest isn't counted. A state isn't counted if a carrier has over 30% of its weight spread on the far half of the atoms, so shallow, hydrogen-like levels are missing, and such a donor or acceptor shows as charged across the gap. Nor is one in which the host breaks down at an extreme charge, by joining its anions with more holes than the parts bring or by further atoms leaving their sites, though most that have a milder charge's shape do count, as do most pairs with v_O at +2. Such states weren't searched in full. A state's energy is its cell's less the perfect cell's, with its electrons exchanged at the valence band's top and no reservoir for its atoms. Its nearest atoms are in Å from its middle. An atom's moment is the spin in its share of the cell, which can be a neighbour's dangling bond's. A small v is a vacancy.", "notes_with_values_in_HSE06_unless_they_name_another_method": ["Some of these results are doubtful; see the notes after them."], "band_gap_eV": {"HSE06": 2.6, "PBE0": 3.3, "r2SCAN": 1.66}, "binding_energies": {"at_fixed_charge": [{"reaction": "W_In(+3) + Zn_In(-1) → W_In–Zn_In(+2)", "binding_eV": {"HSE06": 1.46, "PBE0": 1.47, "r2SCAN": 1.46, "r2SCAN_in_the_large_cell": 1.44}}], "by_fermi_level_in_HSE06": [{"fermi_level": "the host's own trapped hole's", "reaction": "W_In(+3) + Zn_In(+1) + 2 e⁻ → W_In–Zn_In(+2)", "doubt": "Undecided, since in HSE06 it would move by -1.5 eV with the rearranged states that aren't counted.", "binding_eV": {"HSE06": 0.27}}, {"fermi_level": "mid-gap", "reaction": "W_In(+3) + Zn_In(-1) → W_In–Zn_In(+2)", "binding_eV": {"HSE06": 1.46}}, {"fermi_level": "the conduction band's bottom", "reaction": "W_In(+3) + Zn_In(-1) → W_In–Zn_In(+2)", "binding_eV": {"HSE06": 1.46}}], "between_neutral_defects_in_HSE06": {"binding_eV": {"HSE06": 3.25}, "with_their_carriers_in_the_crystal": ["W_In–Zn_In(+2)", "W_In(+3)"]}, "further_apart_in_r2SCAN": {"charge": 2, "about": "Some pairings beyond nearest neighbours, on the nearest pair's kinds of site, each relaxed once at its spin, with no search. A negative energy means that it's bound more strongly.", "pairings": [{"sites_apart_Å": 5.08, "energy_above_the_nearest_pair_eV": {"r2SCAN": 0.64}}, {"sites_apart_Å": 5.08, "energy_above_the_nearest_pair_eV": {"r2SCAN": 0.67}}, {"sites_apart_Å": 5.13, "energy_above_the_nearest_pair_eV": {"r2SCAN": 0.59}}]}}, "stable_charges_in_HSE06": [2], "charge_transition_levels": [], "parts_alone": {"W_In": {"stable_charges_in_HSE06": [3], "charge_transition_levels": [], "levels_at_or_just_beyond_an_edge_in_HSE06": [{"transition": "(+3/+2)", "above_valence_band_eV": {"HSE06": 2.62, "PBE0": 3.0, "r2SCAN": 1.94}, "below_conduction_band_in_HSE06_eV": -0.01, "below_conduction_band_in_PBE0_eV": 0.31}]}, "Zn_In": {"stable_charges_in_HSE06": [1, 0, -1], "charge_transition_levels": [{"transition": "(+1/0)", "above_valence_band_eV": {"HSE06": 0.6, "PBE0": 0.99, "r2SCAN": 0.01, "r2SCAN_in_the_large_cell": 0.01}, "below_conduction_band_in_HSE06_eV": 2.0}, {"transition": "(0/-1)", "above_valence_band_eV": {"HSE06": 0.81, "PBE0": 1.18, "r2SCAN": 0.52, "r2SCAN_in_the_large_cell": 0.52}, "below_conduction_band_in_HSE06_eV": 1.79}]}}, "states": [{"method": "HSE06", "charge": 2, "stable_for_fermi_levels_eV": [0.0, 2.6], "net_spin_μB": 0, "structure": "One W lies on a 6-fold site of In, with 6 O at 1.81 to 2.14 Å. One Zn lies 0.41 Å from a 6-fold site of In, with 4 O at 1.96 to 2.16 Å. Those two atoms are 3.74 Å apart.", "energy_eV": {"HSE06": -2506.759}, "of_which_Kumagai_Oba_correction_eV": 0.46, "nearest_atoms": ["W -0.24 -1.19 1.42", "Zn 0.24 1.19 -1.42", "O 1.15 -0.42 0.56", "O -0.74 -2.43 0.11", "O -0.77 -0.06 2.85", "O 1.11 -2.10 2.48", "O -1.56 -0.08 0.50", "O -1.01 2.55 -2.11", "O 1.23 2.40 -0.15", "O 1.68 0.19 -2.41", "O -1.44 -2.55 2.56", "O -1.07 -0.21 -2.42"], "next_state_found": {"method": "HSE06", "higher_by_eV": {"HSE06": 0.07}, "net_spin_μB": 0, "structure": "One W lies on a 6-fold site of In, with 6 O at 1.81 to 2.13 Å. One Zn lies on a 6-fold site of In, with 5 O at 2.02 to 2.53 Å. Those two atoms are 3.61 Å apart."}}, {"method": "HSE06", "charge": 1, "stable_for_fermi_levels_eV": null, "net_spin_μB": 1, "structure": "One W lies on a 6-fold site of In, with 6 O at 1.84 to 2.06 Å. One Zn lies on a 6-fold site of In, with 6 O at 2.06 to 2.39 Å. Those two atoms are 3.92 Å apart. Its largest moments, in μB, are 0.75 on W.", "energy_eV": {"HSE06": -2503.504}, "of_which_Kumagai_Oba_correction_eV": 0.096}], "search": {"charges_tried": [0, 1, 2, 3, 4, 5], "r2SCAN_relaxations_in_the_small_cell": 297, "r2SCAN_relaxations_in_the_main_cell": 25, "HSE06_relaxations": 8}, "host_crystal": {"lattice": "relaxed in r²SCAN", "primitive_cell_Å": ["5.0785 5.0785 5.0785", "5.0785 -5.0785 -5.0785", "-5.0785 5.0785 -5.0785"], "atoms_Å": ["In 0.0000 0.0000 0.0000", "In 0.0000 5.0785 0.0000", "In 0.0000 0.0000 -5.0785", "In 5.0785 0.0000 0.0000", "In -2.1945 5.0785 -2.5393", "In 7.2731 0.0000 -2.5393", "In 2.1945 0.0000 -2.5393", "In 2.8840 5.0785 -2.5393", "In 2.5393 2.8840 0.0000", "In 2.5393 2.1945 -5.0785", "In 7.6178 2.1945 0.0000", "In -2.5393 2.8840 -5.0785", "In 0.0000 2.5393 -7.2731", "In 5.0785 2.5393 2.1945", "In 5.0785 2.5393 -2.8840", "In 0.0000 2.5393 -2.1945", "O 0.9685 1.4232 -3.7361", "O 4.1100 3.6553 -1.3424", "O -0.9685 3.6553 -3.7361", "O 6.0471 1.4232 -1.3424", "O 0.9685 8.7339 -1.3424", "O 4.1100 -3.6553 -3.7361", "O -0.9685 6.5017 -1.3424", "O 6.0471 -1.4232 -3.7361", "O 1.3424 6.0471 -3.6553", "O 3.7361 -0.9685 -1.4232", "O 1.3424 4.1100 -1.4232", "O 3.7361 0.9685 -3.6553", "O 3.7361 6.0471 3.6553", "O 1.3424 -0.9685 -8.7339", "O 3.7361 4.1100 1.4232", "O 1.3424 0.9685 -6.5017", "O 1.4232 6.4210 0.9685", "O 3.6553 -1.3424 -6.0471", "O 3.6553 6.4210 -0.9685", "O 1.4232 -1.3424 -4.1100", "O 3.6553 3.7361 -4.1100", "O 1.4232 1.3424 -0.9685", "O 1.4232 3.7361 -6.0471", "O 3.6553 1.3424 0.9685"], "static_permittivity_in_r2SCAN_xx_yy_zz": [10.5, 10.5, 10.5], "supercells": {"small": {"atoms": 80, "nearest_image_Å": 10.2}, "main": {"atoms": 160, "nearest_image_Å": 14.4, "matrix": [[-1, 1, 0], [-1, -1, -2], [-1, -2, -1]], "k_point": [-0.02, 0.52, -0.25]}, "large": {"atoms": 320, "nearest_image_Å": 17.6}}}, "notes_on_the_results": {"notes_with_values_in_HSE06_unless_they_name_another_method": ["Zn_In(+1) has a state in which atoms of the host have joined or left their sites to take the further holes, which isn't counted. It would lie under the less positive charges for a Fermi level below 1.16 eV. The state that is given lies 0.91 eV above it.", "Zn_In(+2) has a state in which atoms of the host have joined or left their sites to take the further holes, which isn't counted. It would lie under the less positive charges for a Fermi level below 1.01 eV.", "In HSE06 the host traps a hole by itself, 0.11 eV from the band's edge, so a further one that a defect holds no more than 0.05 eV deeper isn't counted."]}, "run_times": ["search of many r²SCAN relaxations, four at a time, in the small cell, 9 runs (80 atoms): 889 to 3,166 s each on 16 vCPUs (AMD EPYC).", "r²SCAN relaxation, in the main cell, 30 runs: 64 to 408 s each on 8 vCPUs (AMD EPYC, Intel Xeon).", "HSE06 band edges, in the primitive cell (40 atoms): 15 s on 32 vCPUs (AMD EPYC).", "r²SCAN band edges, in the primitive cell, 2 runs (40 atoms): 7 to 12 s each on 32 vCPUs (AMD EPYC).", "HSE06 relaxation, in the main cell, 9 runs: 6 to 33 s each on one H100.", "r²SCAN relaxation, in the large cell: 54 s on 32 vCPUs (AMD EPYC).", "r²SCAN relaxation, in the large cell, 2 runs: 7 to 12 s each on one H100.", "PBE0 relaxation, in the main cell, 3 runs: 7 to 11 s each on one H100.", "PBE0 band edges, in the primitive cell (40 atoms): 12 s on 32 vCPUs (AMD EPYC)."]}